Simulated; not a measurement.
{"formula": "Sb2TeSe2", "space_group": "R3m", "property": "point defect", "of": {"defect": "Te vacancy"}, "method": {"name": "r²SCAN+rVV10 supercell at one k-point, searched from several starting structures in PBEsol, corrected for its size, and set against HSE06's band edges", "program": "VASP 6.6.1, with our DFT code for the band edges and the permittivity, and pydefect 0.10.1 for the correction", "known_error": "Seven anion vacancies' levels were 0.6 eV from measured ones on average; formation energies were 0.5 eV off for Schottky and Frenkel pairs, nearly all in halides, and a like calculation of neutral oxygen vacancies was 0.8 eV off."}, "notes": ["Charges from +2 to 0 were calculated, in a supercell of 50 atoms whose images lie 10.9 Å apart. There, at one mean-value k-point, away from Γ, VASP relaxed seven defect structures with PBEsol, and then, with r²SCAN+rVV10, the best at each charge that the defect held. A relaxation stops, often at its first step in the second functional, once it is predicted to gain under 4 meV more in the first or 8 meV in the second, and that gain is counted. One that runs out of steps may have up to 50 meV left. The size correction (after Kumagai and Oba) uses a static permittivity of 21 to 189 by axis.", "The remaining notes are on the crystal's structure and ground state.", "The ground state's two gaps alone don't show whether spin–orbit coupling has inverted the bands.", "Without spin–orbit coupling, a narrow gap in r²SCAN+rVV10 of a compound of Sb, Te, Hg or Tl can be too wide as well as too narrow.", "With spin–orbit coupling a gap in r²SCAN+rVV10 is usually too narrow, unless the bands are inverted, so it needn't be nearer the real one than the gap without."], "caution": "Some of these results are doubtful; see the notes after them.", "values": {"host_band_gap_eV": 0.64, "stable_charges": [2, 0], "further_charges_may_be_stable": true, "transition_levels": [{"charges": "+2/0", "above_valence_band_eV": 0.37, "below_conduction_band_eV": 0.27}], "formation_energy_with_fermi_level_at_valence_band_top_eV": {"+2": 0.61, "0": 1.35}, "formation_energy_with_fermi_level_in_mid_gap_eV": 1.25, "growth_for_these_energies": {"favours_the_defect": "most", "chemical_potentials_from_elements_at_0_K_eV": {"Te": -0.24}, "in_equilibrium_with": ["the phases into which the crystal would decompose, in its place", "elemental Sb", "solid Sb₂Se₃ from the Materials Project"]}, "opposite_growth": {"chemical_potentials_from_elements_at_0_K_eV": {"Te": 0.0}, "in_equilibrium_with": ["the phases into which the crystal would decompose, in its place", "elemental Te"], "adds_to_formation_energy_eV": 0.24}}, "structure": {"cell": {"a": 4.116, "c": 29.679}, "sites": [["Sb", "3a", 0, 0, 0], ["Sb", "3a", 0, 0, 0.2097], ["Te", "3a", 0, 0, 0.3928], ["Se", "3a", 0, 0, 0.6041], ["Se", "3a", 0, 0, 0.8258]], "relaxed_in": "r²SCAN+rVV10", "starting_structure": "a calculated one from the Materials Project"}, "ground_state": {"method": "r²SCAN+rVV10", "program": "our DFT code", "energy_above_hull_meV_per_atom": 9, "magnetic_order": "none"}, "notes_on_the_results": {"notes": ["Aligned by the mean electrostatic potential, HSE06's valence-band top lies 0.07 eV below r²SCAN+rVV10's, and its conduction-band bottom 0.03 eV above r²SCAN+rVV10's, whose gap is 0.54 eV with the supercell's settings. These values leave out spin–orbit coupling, which narrows the ground state's gap by 0.33 eV. Unless it is said below, a deep level stays put while those edges move, so its depth changes by that edge's shift.", "The level (+2/0) is where those two charges cross, but the charge +1 may be stable between them, since not every starting structure settled in the search for a distortion that traps its electron. The charge of 0 may not be stable at all, since the state at a charge of +1 may lie lower.", "At a charge of +2, its 3 nearest Sb (at first 2.96 Å away) move about 0.1 Å outwards. At a charge of 0, its 3 nearest Sb (at first 2.96 Å away) move by up to 0.3 Å inwards.", "These energies put the crystal 9 meV per atom above its competing phases of other formulas, which is within the functional's error, so it is taken as level with them, which narrows the chemical potentials' range or fixes them.", "No run was made at a negative charge, since the search stops where PBEsol shows no level of the defect's own for more electrons, so such a state isn't ruled out. Not every starting structure settled in the search for a distortion that traps an electron at a charge of +2, so a lower state at a charge of +1 may have been missed.", "These further numbers aren't settled. With a calculated band mass of 0.84 free-electron masses, a hydrogen-like model would bind the electron at a charge of +1 by under 0.01 eV.", "The remaining notes are on the crystal's structure and ground state.", "Learned potentials relaxed some other structures of this formula and put them higher, and DFT didn't calculate them, so one may still be lower."]}, "run_times": {"this_property": ["Our DFT code, r²SCAN single point, 2 runs (5 atoms): 7 s (100 k-points) and 10 s (338 k-points) on 4 vCPUs (AMD EPYC).", "Our DFT code, r²SCAN single point with band energies, 4 runs (5 atoms): from 7 s (144 k-points, bands at 4 k-points) to 17 s (200 k-points, bands at 104 k-points) on 4 vCPUs (AMD EPYC), summing to 45 s.", "Our DFT code, HSE06 single point with band energies (5 atoms, 121 k-points, bands at 8 k-points): 1.9 min on 16 vCPUs (AMD EPYC).", "Our DFT code, r²SCAN DFPT Γ-point phonons, permittivity and Born charges with their ground state (5 atoms, 338 k-points, 3,267-point k-mesh for the density and further k-points of its own for the field's response): 74 s on 16 vCPUs (AMD EPYC).", "pydefect, finite-size charge corrections, 5 runs: 2 to 3 s each on 4 vCPUs (AMD EPYC), summing to 12 s.", "Its runs, timed or not, include those on the perfect crystal, and any on an element, but not those behind its hull of competing phases."]}}